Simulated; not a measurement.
{"series": "Ions by the loss of O from TeO(OH)ₙ, in the gas", "what_changes": "the number of OH ligands, n", "about": "These values are gathered from the members' own records, and the series may have further members that aren't given here. A pair of members is compared in the methods that have both. The methods disagree on it if two put it in opposite orders, each by more than any stated margin, and it's otherwise too close to tell if one is within that margin. Signs are counted likewise. A percentage is null where the mean size is within the margin. Agreement between methods doesn't show that they're right.", "quantities": [{"quantity": "the threshold at 0 K of dissociative attachment, with the electron on what is lost, in eV", "methods_and_checks": ["A threshold is the least energy that an electron has to bring for the parts at rest, with no barrier or resonance calculated, and a negative one means that the step gives out energy. Single points in PySCF, in a triple-zeta basis with diffuse functions (quadruple zeta for CCSD(T)), on ωB97X-D3(BJ) structures, with a shared spin–orbit shift and, unless the value is vertical, zero-point energy. A member may never have been made. Each ion has the lowest form that any start reached. Other isomers weren't searched for, and may lie lower. Thresholds of attachment aren't checked against measurements."], "members": [{"member": "e⁻ + TeO → Te + O⁻", "ωB97M-V": 2.1, "PBE0-D3(BJ)": 2.32, "r²SCAN-D4": 2.48, "B2GP-PLYP-D3(BJ)": 2.34, "CCSD(T)": 2.28}, {"member": "e⁻ + TeO(OH) → Te(OH) + O⁻", "ωB97M-V": 2.22, "PBE0-D3(BJ)": 2.4, "r²SCAN-D4": 2.54, "B2GP-PLYP-D3(BJ)": 2.42, "CCSD(T)": 2.46}, {"member": "e⁻ + TeO(OH)2 → Te(OH)2 + O⁻", "ωB97M-V": 2.56, "PBE0-D3(BJ)": 2.68, "r²SCAN-D4": 2.84, "B2GP-PLYP-D3(BJ)": 2.74, "CCSD(T)": 2.83}], "agreement": {"margin": 0.05, "all methods": {"on_each_member's_sign": {"agree": 3, "disagree": 0}, "on_each_pair's_order": {"agree": 3, "disagree": 0}}, "PBE0-D3(BJ) against ωB97M-V": {"on_each_member's_sign": {"agree": 3, "disagree": 0}, "on_each_pair's_order": {"agree": 3, "disagree": 0}, "mean_difference": 0.173, "mean_absolute_difference_as_percent_of_the_mean_size": 7.6, "mean_absolute_difference_in_changes_between_members_as_percent_of_their_mean_size": 21.7}, "r²SCAN-D4 against ωB97M-V": {"on_each_member's_sign": {"agree": 3, "disagree": 0}, "on_each_pair's_order": {"agree": 3, "disagree": 0}, "mean_difference": 0.327, "mean_absolute_difference_as_percent_of_the_mean_size": 14.2, "mean_absolute_difference_in_changes_between_members_as_percent_of_their_mean_size": 21.7}, "B2GP-PLYP-D3(BJ) against ωB97M-V": {"on_each_member's_sign": {"agree": 3, "disagree": 0}, "on_each_pair's_order": {"agree": 3, "disagree": 0}, "mean_difference": 0.207, "mean_absolute_difference_as_percent_of_the_mean_size": 9.0, "mean_absolute_difference_in_changes_between_members_as_percent_of_their_mean_size": 13.0}, "CCSD(T) against ωB97M-V": {"on_each_member's_sign": {"agree": 3, "disagree": 0}, "on_each_pair's_order": {"agree": 3, "disagree": 0}, "mean_difference": 0.23, "mean_absolute_difference_as_percent_of_the_mean_size": 10.0, "mean_absolute_difference_in_changes_between_members_as_percent_of_their_mean_size": 19.6}}}, {"quantity": "the threshold at 0 K of dissociative ionisation, in eV", "methods_and_checks": ["A threshold is the least energy that an electron has to bring for the parts at rest, with no barrier or resonance calculated, and a negative one means that the step gives out energy. Single points in PySCF, in a triple-zeta basis with diffuse functions (quadruple zeta for CCSD(T)), on ωB97X-D3(BJ) structures, with a shared spin–orbit shift and, unless the value is vertical, zero-point energy. A member may never have been made. Each ion has the lowest form that any start reached. Other isomers weren't searched for, and may lie lower. The check that follows covers only the members that are marked as within it. On 16 measured thresholds of dissociative ionisation (of halomethanes, three hydrides and three carbonyls), ωB97M-V is off by a mean of 0.25 eV (2.1%), which passes the limit of 3% that was set beforehand, as do its trends."], "members": [{"member": "e⁻ + TeO → Te⁺ + O + 2 e⁻", "ωB97M-V": 12.56, "PBE0-D3(BJ)": 12.67, "r²SCAN-D4": 12.99, "B2GP-PLYP-D3(BJ)": 12.61, "CCSD(T)": 12.53}, {"member": "e⁻ + TeO(OH) → Te(OH)⁺ + O + 2 e⁻", "ωB97M-V": 12.31, "PBE0-D3(BJ)": 12.34, "r²SCAN-D4": 12.58, "B2GP-PLYP-D3(BJ)": 12.33, "CCSD(T)": 12.43}, {"member": "e⁻ + TeO(OH)2 → Te(OH)2⁺ + O + 2 e⁻", "ωB97M-V": 12.39, "PBE0-D3(BJ)": 12.34, "r²SCAN-D4": 12.54, "B2GP-PLYP-D3(BJ)": 12.42, "CCSD(T)": 12.6}], "agreement": {"margin": 0.05, "all methods": {"on_each_member's_sign": {"agree": 3, "disagree": 0}, "on_each_pair's_order": {"agree": 1, "disagree": 1, "too_close_to_tell": 1}}, "PBE0-D3(BJ) against ωB97M-V": {"on_each_member's_sign": {"agree": 3, "disagree": 0}, "on_each_pair's_order": {"agree": 2, "disagree": 0, "too_close_to_tell": 1}, "mean_difference": 0.03, "mean_absolute_difference_as_percent_of_the_mean_size": 0.5, "mean_absolute_difference_in_changes_between_members_as_percent_of_their_mean_size": 64.0}, "r²SCAN-D4 against ωB97M-V": {"on_each_member's_sign": {"agree": 3, "disagree": 0}, "on_each_pair's_order": {"agree": 2, "disagree": 0, "too_close_to_tell": 1}, "mean_difference": 0.283, "mean_absolute_difference_as_percent_of_the_mean_size": 2.3, "mean_absolute_difference_in_changes_between_members_as_percent_of_their_mean_size": 112.0}, "B2GP-PLYP-D3(BJ) against ωB97M-V": {"on_each_member's_sign": {"agree": 3, "disagree": 0}, "on_each_pair's_order": {"agree": 3, "disagree": 0}, "mean_difference": 0.0333, "mean_absolute_difference_as_percent_of_the_mean_size": 0.3, "mean_absolute_difference_in_changes_between_members_as_percent_of_their_mean_size": 12.0}, "CCSD(T) against ωB97M-V": {"on_each_member's_sign": {"agree": 3, "disagree": 0}, "on_each_pair's_order": {"agree": 2, "disagree": 1}, "mean_difference": 0.1, "mean_absolute_difference_as_percent_of_the_mean_size": 1.0, "mean_absolute_difference_in_changes_between_members_as_percent_of_their_mean_size": 96.0}}}, {"quantity": "the threshold at 0 K of dissociative attachment, with the electron on what remains, in eV", "methods_and_checks": ["A threshold is the least energy that an electron has to bring for the parts at rest, with no barrier or resonance calculated, and a negative one means that the step gives out energy. Single points in PySCF, in a triple-zeta basis with diffuse functions (quadruple zeta for CCSD(T)), on ωB97X-D3(BJ) structures, with a shared spin–orbit shift and, unless the value is vertical, zero-point energy. A member may never have been made. Each ion has the lowest form that any start reached. Other isomers weren't searched for, and may lie lower. Thresholds of attachment aren't checked against measurements."], "members": [{"member": "e⁻ + TeO → Te⁻ + O", "ωB97M-V": 1.66, "PBE0-D3(BJ)": 1.77, "r²SCAN-D4": 2.03, "B2GP-PLYP-D3(BJ)": 1.88, "CCSD(T)": 1.81}, {"member": "e⁻ + TeO(OH) → Te(OH)⁻ + O", "ωB97M-V": 1.92, "PBE0-D3(BJ)": 2.02, "r²SCAN-D4": 2.31, "B2GP-PLYP-D3(BJ)": 2.05, "CCSD(T)": 2.04}, {"member": "e⁻ + TeO(OH)2 → Te(OH)2⁻ + O", "ωB97M-V": 3.04, "PBE0-D3(BJ)": 3.01, "r²SCAN-D4": 3.18, "B2GP-PLYP-D3(BJ)": 3.1, "CCSD(T)": 3.26}], "agreement": {"margin": 0.05, "all methods": {"on_each_member's_sign": {"agree": 3, "disagree": 0}, "on_each_pair's_order": {"agree": 3, "disagree": 0}}, "PBE0-D3(BJ) against ωB97M-V": {"on_each_member's_sign": {"agree": 3, "disagree": 0}, "on_each_pair's_order": {"agree": 3, "disagree": 0}, "mean_difference": 0.06, "mean_absolute_difference_as_percent_of_the_mean_size": 3.6, "mean_absolute_difference_in_changes_between_members_as_percent_of_their_mean_size": 10.1}, "r²SCAN-D4 against ωB97M-V": {"on_each_member's_sign": {"agree": 3, "disagree": 0}, "on_each_pair's_order": {"agree": 3, "disagree": 0}, "mean_difference": 0.3, "mean_absolute_difference_as_percent_of_the_mean_size": 13.6, "mean_absolute_difference_in_changes_between_members_as_percent_of_their_mean_size": 18.1}, "B2GP-PLYP-D3(BJ) against ωB97M-V": {"on_each_member's_sign": {"agree": 3, "disagree": 0}, "on_each_pair's_order": {"agree": 3, "disagree": 0}, "mean_difference": 0.137, "mean_absolute_difference_as_percent_of_the_mean_size": 6.2, "mean_absolute_difference_in_changes_between_members_as_percent_of_their_mean_size": 11.6}, "CCSD(T) against ωB97M-V": {"on_each_member's_sign": {"agree": 3, "disagree": 0}, "on_each_pair's_order": {"agree": 3, "disagree": 0}, "mean_difference": 0.163, "mean_absolute_difference_as_percent_of_the_mean_size": 7.4, "mean_absolute_difference_in_changes_between_members_as_percent_of_their_mean_size": 7.2}}}]}